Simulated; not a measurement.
{"formula": "SrCaAl", "space_group": "Cmcm", "property": "electric field gradients and quadrupole couplings", "method": {"name": "r²SCAN", "program": "dft", "known_error": "These runs use the DFT code's usual PAW data, as the ground state did."}, "notes": ["The gradients are for atoms at rest. Vzz is the tensor's principal value of largest size. A coupling is the size of eQVzz/h, for the isotope's tabulated quadrupole moment Q (Stone, IAEA, INDC(NDS)-0833, 2021)."], "caution": "Some of these results are doubtful; see the notes after them.", "structure": {"cell": {"a": 4.544, "b": 22.837, "c": 4.412}, "sites": [["Sr", "4c", 0, 0.1853, 0.25], ["Ca", "4c", 0, 0.4318, 0.25], ["Al", "4c", 0, 0.033, 0.25]], "relaxed_in": "r²SCAN", "starting_structure": "a calculated one from the Alexandria database"}, "values": {"sites": {"Sr": {"Vzz_1e21_V_per_m2": -4.04, "asymmetry": 0.22, "isotope": "87Sr", "quadrupole_coupling_size_MHz": 29.8, "highest_NQR_line_MHz": 4.94}, "Ca": {"Vzz_1e21_V_per_m2": 1.56, "asymmetry": 0.31, "isotope": "43Ca", "quadrupole_coupling_size_MHz": 1.54, "highest_NQR_line_MHz": 0.326}, "Al": {"Vzz_1e21_V_per_m2": -1.12, "asymmetry": 0.23, "Vzz_axis": "along c", "isotope": "27Al", "quadrupole_coupling_size_MHz": 3.98, "highest_NQR_line_MHz": 1.18}}}, "ground_state": {"method": "r²SCAN", "program": "dft", "energy_above_hull_meV_per_atom": null, "magnetic_order": "ferromagnetic", "kind_of_order_is_decided_in_this_method": false}, "notes_on_the_results": {"notes": ["By Löwdin's projections in the DFT code, Al's p orbital along the axis of Vzz holds 0.80 electrons, and the two across it 0.91 each on average. These counts move charge from anions to cations, so they compare only between sites with like neighbours, and to about 0.03 electron. In our tests an imbalance of under 0.2 electron followed the gradient poorly.", "At Sr and Ca, a coarser mesh of k-points may change the gradient by up to a quarter, or by 0.04 × 10²¹ V/m² where it is small.", "The remaining notes are on the crystal's structure and ground state.", "The magnetic order is undecided, since no order with opposed spins was tried. DFT often gives a metal weak moments that the real one lacks, so this one's may not be real.", "We don't give the energy above the hull, which is in doubt."]}, "run_times": {"this_property": ["r²SCAN single point with electric field gradients (6 atoms, 1,800 k-points, spin-polarised): 6.2 min on 4 vCPUs (Intel Xeon).", "r²SCAN single point with electric field gradients on a coarser k-mesh as a check (6 atoms, 800 k-points, spin-polarised): 2.7 min on 4 vCPUs (Intel Xeon).", "r²SCAN single point, 2 runs (6 atoms, 432 k-points, spin-polarised): 30 to 35 s each on 16 vCPUs (AMD EPYC).", "Together these used 53 vCPU-minutes."]}}